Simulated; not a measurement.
{"formula": "Ba12SrCa3Ru8O36", "space_group": "P-3m1", "property": "altermagnetism and spin splitting", "method": {"name": "r²SCAN", "program": "dft", "known_error": "Its classing of a given order agreed with a second analysis for all 137 antiferromagnets in our tests, so it is as sure as the calculated order and structure."}, "notes": ["These values belong to the calculated collinear order, which may well not be the real one, and another order would have others.", "The remaining notes are on the crystal's structure and ground state.", "r²SCAN can choose the wrong magnetic order, or give one to a crystal that really has none."], "caution": "The crystal's structure or ground state is in some doubt; see the notes after the results.", "structure": {"cell": {"a": 5.91, "c": 29.645}, "sites": [["Ba", "2c", 0, 0, 0.1307], ["Ba", "2c", 0, 0, 0.377], ["Ba", "2d", "1/3", "2/3", 0.0614], ["Ba", "2d", "1/3", "2/3", 0.2078], ["Ba", "2d", "1/3", "2/3", 0.5469], ["Ba", "2d", "1/3", "2/3", 0.6992], ["Sr", "1a", 0, 0, 0], ["Ca", "1b", 0, 0, 0.5], ["Ca", "2c", 0, 0, 0.2539], ["Ru", "2d", "1/3", "2/3", 0.332], ["Ru", "2d", "1/3", "2/3", 0.422], ["Ru", "2d", "1/3", "2/3", 0.824], ["Ru", "2d", "1/3", "2/3", 0.9147], ["O", "6i", 0.178, 0.822, 0.2981], ["O", "6i", 0.178, 0.822, 0.4559], ["O", "6i", 0.1782, 0.8218, 0.79], ["O", "6i", 0.1771, 0.8229, 0.9473], ["O", "6i", 0.4845, 0.5155, 0.377], ["O", "6i", 0.4853, 0.5147, 0.8688]], "relaxed_in": "r²SCAN", "starting_structure": "a calculated one from the Materials Project"}, "values": {"is_altermagnet": false, "largest_spin_moment_within_a_sphere_μB": 1.42}, "ground_state": {"method": "r²SCAN", "program": "dft", "energy_above_hull_meV_per_atom": 0, "magnetic_order": "antiferromagnetic"}, "notes_on_the_results": {"notes": ["In the calculated order, spins are opposed in all of the Ru1–Ru2 pairs at 2.67 Å and in all of the Ru3–Ru4 pairs at 2.69 Å. An element's sites are numbered as they come in the structure. The real crystal's pattern can be another.", "It isn't an altermagnet, since an inversion takes one spin's atoms to the other's, which makes the two spins' bands the same at every k-point. None of the orders that were searched is one.", "The remaining notes are on the crystal's structure and ground state.", "Without a U, the gap in r²SCAN of a compound with moments on an open d shell can be several times too narrow.", "The ground state leaves out spin–orbit coupling, which is strong on Ru, and can change or remove the moments, and with them the order and any gap."]}}